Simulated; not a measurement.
{"formula": "Ba3HfS5", "space_group": "I4/mcm", "property": "band gap", "method": {"name": "HSE06, without phonons or spin–orbit coupling, but for the values that name the coupling", "program": "dft", "known_error": "In our tests on 150 semiconductors to which it gave 1 to 4 eV, HSE06 missed the measured gap by 0.3 eV on average, and was up to about 1 eV too narrow in ionic ones."}, "notes": ["The change that spin–orbit coupling makes to the gap is from HSE06 made self-consistent with it.", "Coordinates of k are in the reciprocal axes of the conventional cell."], "structure": {"cell": {"a": 8.427, "c": 14.38}, "sites": [["Ba", "4a", 0, 0, 0.25], ["Ba", "8h", 0.1606, 0.6606, 0], ["Hf", "4b", 0, 0.5, 0.25], ["S", "4c", 0, 0, 0], ["S", "16l", 0.1554, 0.6554, 0.3507]], "relaxed_in": "r²SCAN+rVV10", "starting_structure": "a calculated one from the Alexandria database"}, "values": {"band_gap_eV": 2.43, "gap_type": "direct", "valence_top_at": "zone-boundary point k = (0, 0, 1)", "conduction_bottom_at": "zone-boundary point k = (0, 0, 1)", "least_direct_gap_eV": 2.43, "band_gap_with_spin_orbit_eV": 2.42, "least_direct_gap_with_spin_orbit_eV": 2.42}, "ground_state": {"method": "r²SCAN+rVV10", "program": "dft", "energy_above_hull_meV_per_atom": 75, "band_gap_eV": 1.88, "band_gap_with_spin_orbit_eV": 1.88, "magnetic_order": "none"}, "run_times": {"this_property": ["HSE06 single point with band energies (18 atoms, 16 k-points, bands at 3 k-points): 27 s on 16 vCPUs (AMD EPYC).", "HSE06 single point (18 atoms, 2×2×2 k-mesh): 12 s on 16 vCPUs (AMD EPYC).", "HSE06+SOC single point (18 atoms, 2×2×2 k-mesh): 54 s on 16 vCPUs (AMD EPYC).", "Together these used 25 vCPU-minutes."]}}